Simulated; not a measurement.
{"formula": "Cs3Mg2SnCl9", "space_group": "P-3m1", "property": "spin–orbit splittings at the band edges", "method": {"name": "r²SCAN with spin–orbit coupling", "program": "dft", "known_error": "In our tests on 11 semiconductors with no atom heavier than tellurium, r²SCAN's split-off energies were typically 5% under the measured ones (in Carrier and Wei, arXiv:cond-mat/0403409), while its gaps are usually too narrow, and its spin splittings have had only one test against measurement (Sakano et al., arXiv:1205.3005)."}, "notes": ["The bands, and so the gap, were made self-consistent with spin–orbit coupling, with no atom moved.", "The crystal has an inversion, which with time reversal keeps every level twofold, so no band's spins are split.", "The remaining notes are on the crystal's structure and ground state.", "The gap of a halide in r²SCAN+rVV10 is typically 25 to 35% too narrow, by our tests."], "caution": "Some of these results are doubtful; see the notes after them.", "values": {"r²SCAN_gap_without_the_coupling_eV": 3.56, "r²SCAN_gap_with_the_coupling_eV": 3.49, "valence_top_at": "H", "conduction_bottom_at": "A", "valence_spin_splitting_meV": 0, "valence_spin_splitting_coefficient_α_eV_Å": 0, "conduction_spin_splitting_meV": 0, "conduction_spin_splitting_coefficient_α_eV_Å": 0}, "structure": {"cell": {"a": 7.333, "c": 9.043}, "sites": [["Cs", "1a", 0, 0, 0], ["Cs", "2d", "1/3", "2/3", 0.3336], ["Mg", "2d", "1/3", "2/3", 0.8475], ["Sn", "1b", 0, 0, 0.5], ["Cl", "3e", 0.5, 0, 0], ["Cl", "6i", 0.1756, 0.8244, 0.6826]], "relaxed_in": "r²SCAN+rVV10", "starting_structure": "a calculated one from the Alexandria database"}, "ground_state": {"method": "r²SCAN+rVV10", "program": "dft", "energy_above_hull_meV_per_atom": 19, "magnetic_order": "none"}, "notes_on_the_results": {"notes": ["Without the coupling, the conduction edge at A has three levels within 546 meV. With it, the second pair of levels there lies 542 meV higher than the first, and the third 740 meV higher. The closest fit to one threefold level has a split-off energy of 381 meV. That doesn't count as a value, since levels so far apart may be unrelated, and fit by chance.", "Without the coupling, the valence edge isn't a threefold level that lies clear of the other bands, so it gets no split-off energy."]}, "run_times": {"this_property": ["r²SCAN single point, 2 runs (15 atoms): 14 s (36 k-points) and 24 s (100 k-points) on 4 vCPUs (Intel Xeon).", "r²SCAN single point with band energies, 2 runs (15 atoms, 36 k-points): 17 s (bands at 11 k-points) and 27 s (bands at 25 k-points) on 4 vCPUs (Intel Xeon).", "r²SCAN+SOC single point with band energies (15 atoms, 36 k-points, with a search for the band edges over many further k-points): 18 s on 16 vCPUs (Intel Xeon).", "Together these used 10 vCPU-minutes."]}}